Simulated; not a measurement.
{"formula": "Ti2Co2Au", "space_group": "P4/mbm", "property": "orbital make-up of the electronic states", "method": {"name": "r²SCAN, with Löwdin's projections of the states", "program": "our DFT code", "known_error": "In our tests on 61 crystals, our DFT code and VASP agreed within 0.05 eV on a centre and 1 point on a share nine times in ten, but another choice of orbitals often changes a share by 10 to 60% of itself, and typically moves a centre by 0.1 eV, or by 0.3 for an early metal's d and 0.7 for a metal's p."}, "notes": ["Our DFT code projects the states on free atoms' orbitals, made orthogonal by Löwdin's method, and our own script averages over energy, so counts and shares are approximate.", "A shell's centre is the mean energy of the middle 80% of its filled states, over all its element's atoms, and its marks are the means around their 10% and 90% points. Its count includes its share of the bonds, so a formally empty shell has one too.", "Energies are from the Fermi level, and states are counted down to −12 eV, or −17 for Ti 3d. A shell may have gaps between its marks, so its centre is a mean and needn't be a level. Weight in a distant band can pull a mark far out, and the centre too.", "Densities of states are of both spins, and are converged to about 5%, except beside narrow peaks and in dips. Those at the Fermi level are averaged over about 0.1 eV, so beside a steep edge they take in its tail.", "The rest of the states lies in shells that aren't named, such as most elements' outer s, or in no orbital, as between the atoms. Most metals' empty p shells aren't projected on, so their neighbours' counts and shares take in part of that weight.", "These states are calculated without spin–orbit coupling, which would split Au 5d.", "The remaining notes are on the crystal's structure and ground state.", "r²SCAN puts the magnetic metals Cr, Fe and Co too low in energy beside many of their compounds, so one that has been made can seem unstable, most of all where that element is among its competing phases.", "r²SCAN can give a metal moments that are too large, or that the real one lacks, and can choose the wrong order."], "structure": {"cell": {"a": 6.86, "c": 2.92}, "sites": [["Ti", "4g", 0.1636, 0.6636, 0], ["Co", "4h", 0.3679, 0.8679, 0.5], ["Au", "2b", 0, 0, 0.5]], "relaxed_in": "r²SCAN", "starting_structure": "a calculated one from the Open Quantum Materials Database"}, "values": {"filled_shells": {"Ti 3d": {"electrons_per_atom": 3.0, "centre_eV": -2.04, "lower_mark_eV": -4.7, "upper_mark_eV": -0.3}, "Co 3d": {"electrons_per_atom": 7.9, "centre_eV": -1.86, "lower_mark_eV": -3.4, "upper_mark_eV": -0.7}, "Au 5d": {"electrons_per_atom": 9.6, "centre_eV": -5.21, "lower_mark_eV": -6.0, "upper_mark_eV": -2.9}}, "states_at_the_fermi_level_per_eV_per_atom": 0.6, "mean_states_per_eV_per_atom_in_ranges_from_the_fermi_level": {"−1.5 to 0 eV": 1.22, "−0.3 to 0 eV": 0.8, "0 to 0.3 eV": 0.49, "0 to 1.5 eV": 0.77}, "shares_at_the_fermi_level_percent": {"Ti 3d": 47, "Co 3d": 32, "Au 5d": 2, "the rest": 20}, "states_at_the_fermi_level_per_eV_per_atom_of_its_element": {"Ti 3d": 0.7, "Co 3d": 0.47, "Au 5d": 0.053}}, "ground_state": {"method": "r²SCAN", "program": "our DFT code", "energy_above_hull_meV_per_atom": 83, "magnetic_order": "antiferromagnetic"}, "notes_on_the_results": {"notes": ["Within 1.5 eV of the Fermi level the density of states, per eV and atom and averaged over about 0.1 eV, is highest (2.14) at the lower end of that range. Within 1.5 eV of the Fermi level it is lowest (0.46) at +0.20 eV."]}, "run_times": {"this_property": ["Our DFT code, r²SCAN single point with density of states (10 atoms, 300 k-points, 2,200-point k-mesh for the density of states, spin-polarised): 67 s on 16 vCPUs (AMD EPYC)."]}}